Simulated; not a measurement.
{"formula": "Ca3Sn2O7", "space_group": "Cmcm", "property": "band gap", "method": {"name": "HSE06, without phonons or spin–orbit coupling, but for the values that name the coupling", "program": "dft"}, "notes": ["The change that spin–orbit coupling makes to the gap is from HSE06 made self-consistent with it."], "values": {"band_gap_eV": 4.23, "gap_type": "direct", "valence_top_at": "Γ", "conduction_bottom_at": "Γ", "least_direct_gap_eV": 4.23, "band_gap_with_spin_orbit_eV": 4.24, "least_direct_gap_with_spin_orbit_eV": 4.24}, "structure": {"cell": {"a": 19.688, "b": 5.682, "c": 5.629}, "sites": [["Ca", "4c", 0, 0.2271, 0.25], ["Ca", "8g", 0.1911, 0.2401, 0.25], ["Sn", "8g", 0.1005, 0.7465, 0.25], ["O", "4c", 0, 0.6396, 0.25], ["O", "8e", 0.0765, 0, 0], ["O", "8e", 0.3753, 0, 0], ["O", "8g", 0.2002, 0.8415, 0.25]], "relaxed_in": "r²SCAN", "starting_structure": "a guess, made by putting other elements into another crystal's structure, and relaxing or resizing it with learned potentials"}, "ground_state": {"method": "r²SCAN", "program": "dft", "energy_above_hull_meV_per_atom": 58, "band_gap_eV": 3.33, "band_gap_with_spin_orbit_eV": 3.34, "magnetic_order": "none"}, "notes_on_the_results": {"notes": ["The remaining notes are on the crystal's structure and ground state.", "Another structure of this formula, one from the Materials Project in space group Cmc2_1, lies 33 meV per atom below the crystal."], "on_the_method": {"known_error": "In our tests on crystals other than halides to which it gave 4 to 6 eV, HSE06 missed 14 measured band gaps by 0.4 eV on average, nearly always too narrow, and 28 edges of absorption by as much, either way."}}, "run_times": {"this_property": ["HSE06 single point with band energies (24 atoms, 20 k-points, bands at 5 k-points): 29 s on 16 vCPUs (AMD EPYC).", "HSE06 single point (24 atoms, 15 k-points): 12 s on 16 vCPUs (AMD EPYC).", "HSE06+SOC single point (24 atoms, 15 k-points): 56 s on 16 vCPUs (AMD EPYC).", "Together these used 26 vCPU-minutes."]}}